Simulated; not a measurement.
{"formula": "La6RhIrPt2", "space_group": "R3", "property": "orbital make-up of the electronic states", "method": {"name": "r²SCAN, with Löwdin's projections of the states", "program": "our DFT code", "known_error": "In our tests on 61 crystals, our DFT code and VASP agreed within 0.05 eV on a centre and 1 point on a share nine times in ten, but another choice of orbitals often changes a share by 10 to 60% of itself, and typically moves a centre by 0.1 eV, or by 0.3 for an early metal's d and 0.7 for a metal's p."}, "notes": ["Our DFT code projects the states on free atoms' orbitals, made orthogonal by Löwdin's method, and our own script averages over energy, so counts and shares are approximate.", "A shell's centre is the mean energy of the middle 80% of its filled states, over all its element's atoms, and its marks are the means around their 10% and 90% points. Its count includes its share of the bonds, so a formally empty shell has one too.", "Energies are from the Fermi level, and states are counted down to −12 eV, or −17 for La 5d. A shell may have gaps between its marks, so its centre is a mean and needn't be a level. Weight in a distant band can pull a mark far out, and the centre too.", "Densities of states are of both spins, and are converged to about 5%, except beside narrow peaks and in dips. Those at the Fermi level are averaged over about 0.1 eV, so beside a steep edge they take in its tail.", "The rest of the states lies in shells that aren't named, such as most elements' outer s, or in no orbital, as between the atoms. Most metals' empty p shells aren't projected on, so their neighbours' counts and shares take in part of that weight.", "The d shell of La is wide enough to take in part of the neighbours' states, so its weight in the filled states and at the Fermi level can be too high.", "The f shell of La is empty in the free atom, so its count is mixed in from other states, and its weight in the filled states and at the Fermi level depends much on the projection.", "These states are calculated without spin–orbit coupling, which would split Ir 5d and Pt 5d."], "values": {"filled_shells": {"La 5d": {"electrons_per_atom": 2.0, "centre_eV": -2.33, "lower_mark_eV": -4.1, "upper_mark_eV": -0.3}, "La 4f": {"electrons_per_atom": 0.2, "centre_eV": -2.37, "lower_mark_eV": -3.9, "upper_mark_eV": -0.3}, "Rh 4d": {"electrons_per_atom": 8.4, "centre_eV": -2.57, "lower_mark_eV": -3.2, "upper_mark_eV": -2.2}, "Ir 5d": {"electrons_per_atom": 8.0, "centre_eV": -2.77, "lower_mark_eV": -3.5, "upper_mark_eV": -2.2}, "Pt 5d": {"electrons_per_atom": 8.9, "centre_eV": -3.81, "lower_mark_eV": -4.2, "upper_mark_eV": -3.0}}, "states_at_the_fermi_level_per_eV_per_atom": 0.73, "mean_states_per_eV_per_atom_in_ranges_from_the_fermi_level": {"−1.5 to 0 eV": 0.53, "−0.3 to 0 eV": 0.6, "0 to 0.3 eV": 0.85, "0 to 1.5 eV": 1.31}, "shares_at_the_fermi_level_percent": {"La 5d": 63, "La 4f": 7, "Pt 5d": 2, "Rh 4d": 2, "Ir 5d": 2, "the rest": 24}, "states_at_the_fermi_level_per_eV_per_atom_of_its_element": {"La 5d": 0.77, "La 4f": 0.084, "Rh 4d": 0.16, "Ir 5d": 0.15, "Pt 5d": 0.086}}, "structure": {"cell": {"a": 7.288, "c": 20.268}, "sites": [["La", "9b", 0.0055, 0.3485, 0], ["La", "9b", 0.0125, 0.6818, 0.8335], ["Rh", "3a", 0, 0, 0.747], ["Ir", "3a", 0, 0, 0.2471], ["Pt", "3a", 0, 0, 0.423], ["Pt", "3a", 0, 0, 0.922]], "relaxed_in": "r²SCAN", "starting_structure": "a calculated one from the Alexandria database"}, "ground_state": {"method": "r²SCAN", "program": "our DFT code", "energy_above_hull_meV_per_atom": 46, "magnetic_order": "none"}, "notes_on_the_results": {"notes": ["Within 1.5 eV of the Fermi level the density of states, per eV and atom and averaged over about 0.1 eV, is highest (1.93) at +0.90 eV. Within 1.5 eV of the Fermi level it is lowest (0.20) at the lower end of that range."]}, "run_times": {"this_property": ["Our DFT code, r²SCAN single point with density of states (10 atoms, 6×6×6 k-mesh, 11×11×11 k-mesh for the density of states): 92 s on 16 vCPUs (AMD EPYC)."]}}